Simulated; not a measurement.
{"formula": "HfFe6Sn6", "space_group": "P6/mmm", "property": "altermagnetism and spin splitting", "method": {"name": "r²SCAN", "program": "dft", "known_error": "Its classing of a given order agreed with a second analysis for all 137 antiferromagnets in our tests, so it is as sure as the calculated order and structure."}, "notes": ["The values leave out spin–orbit coupling.", "The remaining notes are on the crystal's structure and ground state.", "r²SCAN puts the magnetic metals Cr, Fe and Co too low in energy beside many of their compounds, so one that has been made can seem unstable, most of all where that element is among its competing phases. r²SCAN puts grey tin, the reference for Sn, about 0.1 eV per atom too far below white tin, the metal (against the real difference in Mehl et al., arXiv:2010.07168). So a metal's formation energy can be about 0.1 eV too high for each Sn atom, as our fit to measured intermetallics also finds, with a wide scatter. That changes its energy above the hull only where elemental Sn is a competing phase.", "r²SCAN can give a metal moments that are too large, or that the real one lacks, and can choose the wrong order."], "structure": {"cell": {"a": 5.35, "c": 8.935}, "sites": [["Hf", "1a", 0, 0, 0], ["Fe", "6i", 0.5, 0, 0.2476], ["Sn", "2c", "1/3", "2/3", 0], ["Sn", "2d", "1/3", "2/3", 0.5], ["Sn", "2e", 0, 0, 0.3268]], "relaxed_in": "r²SCAN", "starting_structure": "a guess, made by putting other elements into another crystal's structure, and relaxing or resizing it with learned potentials"}, "values": {"is_altermagnet": false, "largest_spin_moment_within_a_sphere_μB": 2.7, "best_other_order_less_best_altermagnet_meV_per_magnetic_atom": -295}, "ground_state": {"method": "r²SCAN", "program": "dft", "energy_above_hull_meV_per_atom": 65, "magnetic_order": "antiferromagnetic"}, "notes_on_the_results": {"notes": ["In the calculated order, spins are parallel out to 2.68 Å, and opposed in all of the Fe–Fe pairs at 4.42 Å and in all at 4.51 Å. The real crystal's pattern can be another.", "It isn't an altermagnet, since an inversion takes one spin's atoms to the other's, which makes the two spins' bands the same at every k-point. Of the orders that were searched, the best altermagnet lies 295 meV per Fe higher. That compares the best order of each sort on the structure and k-points of the search's rougher runs, and so leaves out what each gains by relaxing."]}}